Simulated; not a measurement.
{"formula": "CsCdBr3", "space_group": "P6_3/mmc", "property": "point defect", "of": {"defect": "Ba on Cs's site"}, "method": {"name": "HSE06 supercell at one k-point, with the atoms held where r²SCAN+rVV10 left them after a search in PBEsol, and corrected for its size", "program": "VASP 6.6.1, with our DFT code for the band gap and the permittivities, and pydefect 0.10.1 for the correction"}, "notes": ["Charges from +1 to −1 were calculated, in a supercell of 50 atoms whose images lie 10.1 Å apart. There, at one mean-value k-point, away from Γ, VASP relaxed twelve defect structures with PBEsol, and then, with r²SCAN+rVV10, the best at each charge that the defect held. A relaxation stops, often at its first step in the second functional, once it is predicted to gain under 4 meV more in the first or 8 meV in the second, and that gain is counted. One that runs out of steps may have up to 50 meV left. The size correction (after Kumagai and Oba) uses a static permittivity of 6.8 to 10.9 by axis.", "This Ba has its usual valence at a charge of +1, so at −1 the last electrons may be trapped on the host's atoms beside it. Only the nearest neighbours are listed, so longer bonds may be left out.", "The remaining notes are on the crystal's structure and ground state.", "The gap of a halide in r²SCAN+rVV10 is typically 25 to 35% too narrow, by our tests."], "caution": "Some of these results are doubtful; see the notes after them.", "values": {"host_band_gap_eV": 4.12, "stable_charges": null, "transition_levels": [{"charges": "+1/-1", "above_valence_band_eV": null, "below_conduction_band_eV": null}]}, "structure": {"cell": {"a": 7.637, "c": 6.656}, "sites": [["Cs", "2c", "1/3", "2/3", 0.25], ["Cd", "2a", 0, 0, 0], ["Br", "6h", 0.8321, 0.6642, 0.25]], "relaxed_in": "r²SCAN+rVV10", "starting_structure": "a measured one from the Crystallography Open Database"}, "ground_state": {"method": "r²SCAN+rVV10", "program": "our DFT code", "energy_above_hull_meV_per_atom": 0, "magnetic_order": "none"}, "notes_on_the_results": {"notes": ["VASP then ran HSE06 on three of the defect's structures and on the perfect cell, with the atoms held. Those are the states that were stable in r²SCAN or might become so, and the hybrid hasn't tested any other charge. The valence-band top is the perfect cell's highest level, moved by r²SCAN's step from its k-point to the true top, and the gap of 4.1 eV is HSE06's by our DFT code.", "As the Fermi level rises through the gap, the defect's charge seems to go from +1 to −1. (+1/−1) isn't settled: at a charge of 0, the study in r²SCAN, with self-interaction taken out, traps its electron, and the hybrid binds it less than that study does, and by under 0.6 eV if at all, on a structure from that study. Whatever that state's energy, the charges +1 and −1 cross 3.46 eV above the valence-band top and 0.66 eV below the conduction-band bottom, so the donor level is at least that deep. The charge of −1 may not be stable at all, since the state at a charge of 0 may lie lower.", "Counting from the valence-band top, the study from r²SCAN+rVV10's energies, in the same gap, has (+1/0) at 3.21 eV; (0/−1) unsettled at 3.72 eV. That study's energy at a charge of 0 isn't plain r²SCAN's, whose self-interaction tends to spread a carrier. The trapped electron's energy is taken from its orbital, as calculated in the same structure without that carrier.", "At a charge of +1, it has 9 Br at 3.46 to 3.72 Å, where Cs had 12 Br at 3.82 to 3.98 Å (of which 3 Br are now 4.47 to 4.56 Å away), and lies 0.6 Å off the site. At a charge of −1, it has 9 Br at 3.10 to 3.95 Å, where Cs had 12 Br at 3.82 to 3.98 Å (of which 3 Br are now 4.33 to 4.89 Å away), and lies 0.8 Å off the site, and one Br atom has moved 1.5 Å towards the defect's site.", "With self-interaction taken out, the study in r²SCAN traps an electron 0.91 eV from the conduction-band bottom, at a charge of 0. Methods can differ by half an eV or more on such a carrier, even on one structure.", "These further numbers aren't settled. A state at a charge of 0 isn't counted, since a carrier is bound less than in r²SCAN with its self-interaction taken out. If it is counted, then by HSE06's own states, at +1, 0 and −1, the metastable (+1/0) lies 0.28 eV below the conduction-band bottom.", "HSE06 often makes so wide a gap too narrow, by a few tenths of an eV or, in the widest, by over 2 eV, so levels may lie further from one edge or both than is given, and one just inside the true gap may be missed.", "The remaining notes are on the crystal's structure and ground state.", "The crystal's relaxation began in space group P6_3mc with 10 atoms in the primitive cell, and ended within 0.03 Å of the higher symmetry of space group P6_3/mmc."], "on_the_method": {"known_error": "Twenty donors' levels were 0.13 eV from measured ones on average, but the eight deeper than 0.1 eV were 0.3 off and the worst 1.2."}}, "run_times": {"this_property": ["Our DFT code, r²SCAN single point, 2 runs (10 atoms): 8 s (36 k-points) and 14 s (150 k-points) on 4 vCPUs (AMD EPYC).", "Our DFT code, r²SCAN single point with band energies, 2 runs (10 atoms, 36 k-points): 10 s (bands at 8 k-points) and 17 s (bands at 40 k-points) on 4 vCPUs (AMD EPYC).", "Our DFT code, HSE06 single point with band energies (10 atoms, 3×3×3 k-mesh, bands at 1 k-point): 64 s on 16 vCPUs (Intel Xeon).", "Our DFT code, r²SCAN single point with band energies (10 atoms, 80 k-points, bands at 4 k-points): 14 s on 4 vCPUs (Intel Xeon 6975P-C).", "Our DFT code, r²SCAN DFPT Γ-point phonons, permittivity and Born charges with their ground state (10 atoms, 36 k-points, further k-points of its own for the field's response): 2.8 min on 4 vCPUs (Intel Xeon Platinum 8175M).", "pydefect, finite-size charge corrections, 21 runs: 2 to 4 s each on 4 vCPUs (AMD EPYC), summing to 57 s.", "Its runs, timed or not, include those on the perfect crystal, and the semilocal search for the defect's structures."]}}